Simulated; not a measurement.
{"formula": "Mg3Pd3In", "space_group": "R-3m", "property": "orbital make-up of the electronic states", "method": {"name": "r²SCAN, with Löwdin's projections of the states", "program": "our DFT code", "known_error": "In our tests on 61 crystals, our DFT code and VASP agreed within 0.05 eV on a centre and 1 point on a share nine times in ten, but another choice of orbitals often changes a share by 10 to 60% of itself, and typically moves a centre by 0.1 eV, or by 0.3 for an early metal's d and 0.7 for a metal's p."}, "notes": ["Our DFT code projects the states on free atoms' orbitals, made orthogonal by Löwdin's method, and our own script averages over energy, so counts and shares are approximate.", "A shell's centre is the mean energy of the middle 80% of its filled states, over all its element's atoms, and its marks are the means around their 10% and 90% points. Its count includes its share of the bonds, so a formally empty shell has one too.", "Energies are from the Fermi level, and states are counted down to −12 eV, or −17 for In 5s and In 5p. A shell may have gaps between its marks, so its centre is a mean and needn't be a level. Weight in a distant band can pull a mark far out, and the centre too.", "Densities of states are of both spins, and are converged to about 5%, except beside narrow peaks and in dips. Those at the Fermi level are averaged over about 0.1 eV, so beside a steep edge they take in its tail.", "These states are calculated without spin–orbit coupling, which would split In 5p."], "caution": "Some of these results are doubtful; see the notes after them.", "structure": {"cell": {"a": 8.96, "c": 5.482}, "sites": [["Mg", "9d", 0.5, 0, 0.5], ["Pd", "9e", 0.5, 0, 0], ["In", "3b", 0, 0, 0.5]], "relaxed_in": "r²SCAN", "starting_structure": "a calculated one from the Alexandria database"}, "values": {"filled_shells": {"Pd 4d": {"electrons_per_atom": 9.6, "centre_eV": -3.48, "lower_mark_eV": -4.6, "upper_mark_eV": -2.5}, "In 5s": {"electrons_per_atom": 1.3, "centre_eV": -6.42, "lower_mark_eV": -8.0, "upper_mark_eV": -2.1}, "In 5p": {"electrons_per_atom": 2.8, "centre_eV": -3.1, "lower_mark_eV": -5.6, "upper_mark_eV": -0.6}}, "states_at_the_fermi_level_per_eV_per_atom": 0.39, "mean_states_per_eV_per_atom_in_ranges_from_the_fermi_level": {"−1.5 to 0 eV": 0.3, "−0.3 to 0 eV": 0.27, "0 to 0.3 eV": 0.41, "0 to 1.5 eV": 0.36}, "shares_at_the_fermi_level_percent": {"Pd 4d": 20, "In 5p": 19, "In 5s": 5, "the rest": 56}, "states_at_the_fermi_level_per_eV_per_atom_of_its_element": {"Pd 4d": 0.18, "In 5s": 0.14, "In 5p": 0.52}}, "ground_state": {"method": "r²SCAN", "program": "our DFT code", "energy_above_hull_meV_per_atom": 32, "magnetic_order": "none"}, "notes_on_the_results": {"notes": ["Within 1.5 eV of the Fermi level the density of states, per eV and atom and averaged over about 0.1 eV, is highest (0.44) at −0.90 eV. Within 1.5 eV of the Fermi level it is lowest (0.21) at −0.35 eV.", "The rest of the states lies in shells that aren't named, such as most elements' outer s, or in no orbital, as between the atoms. At the Fermi level it is so large that the named shells are a poor description. Most metals' empty p shells aren't projected on, so their neighbours' counts and shares take in part of that weight."]}, "run_times": {"this_property": ["Our DFT code, r²SCAN single point with density of states (7 atoms, 8×8×8 k-mesh, 15×15×15 k-mesh for the density of states): 15 s on 16 vCPUs (AMD EPYC)."]}}